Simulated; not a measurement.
{"formula": "PtGe2", "space_group": "P-1", "property": "Bader charges", "method": {"name": "r²SCAN, with Bader's analysis of the density", "program": "our DFT code", "known_error": "In our tests on over 100 crystals, our DFT code's and VASP's mean charges of an element differed by 0.01 e in the median, and by about 0.3 e at most, in perchlorates, where our DFT code's match a calculation with all the electrons."}, "notes": ["A Bader charge is not an oxidation state: in a salt it's usually smaller, and in an alloy it also counts how the atoms share the space.", "Our own script averages the atoms' charges, and gives any maximum of the density on a bond between two like atoms of a non-metal or metalloid to those atoms.", "Electrons between the atoms, as in an electride, count as an atom's unless the density has a maximum there.", "The values leave out spin–orbit coupling."], "caution": "The crystal's structure or ground state is in some doubt; see the notes after the results.", "structure": {"cell": {"a": 4.044, "b": 4.571, "c": 6.516, "alpha": 86.32, "beta": 78.64, "gamma": 65.64}, "sites": [["Pt", "2i", 0.1274, 0.0909, 0.2877], ["Ge", "2i", 0.2249, 0.2865, 0.628], ["Ge", "2i", 0.3681, 0.7768, 0.9368]], "relaxed_in": "r²SCAN", "starting_structure": "a calculated one from the Alexandria database"}, "values": {"mean_charges_e": {"Pt": -0.92, "Ge": 0.46}, "mean_basin_volumes_Å3": {"Pt": 21.2, "Ge": 16.3}}, "ground_state": {"method": "r²SCAN", "program": "our DFT code", "energy_above_hull_meV_per_atom": 116, "magnetic_order": "none"}, "notes_on_the_results": {"notes": ["The remaining notes are on the crystal's structure and ground state.", "Another structure of this formula, a measured one (COD 1539277) in space group Pnnm, lies 99 meV per atom below the crystal."]}, "run_times": {"this_property": ["Our DFT code, r²SCAN single point with Bader charges (6 atoms, 924 k-points): 18 s on 16 vCPUs (Intel Xeon)."]}}